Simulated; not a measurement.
{"formula": "ZnO", "space_group": "P6_3mc", "property": "a dopant's or impurity's charge states, levels and formation energy", "of": {"defect": "interstitial Fe"}, "series": ["Guests between the atoms in ZnO (P6_3mc)", "Fe between the atoms in different crystals"], "results": {"r²SCAN": {"method": {"name": "r²SCAN supercell at one k-point, searched from several starting structures in PBEsol, with more supplied afterwards, corrected for its size, and set against HSE06's band edges, with the energies of the states that are stable or nearly so from a larger supercell of 140 atoms", "program": "VASP 6.6.1 for the supercells and the alignment of the band edges, and our DFT code for the host's permittivities, gap in HSE06 and competing phases, with our own scripts for the search, the relaxations and the size correction", "known_error": "As it's run here, against 10 measured levels of interstitials (all in Si or Ge), this method was 0.08 eV off on average, or 7% of the gap (18% at worst), where guessing mid-gap is 27% off. Any that it didn't find in the gap (2) count as at its edge. That passed our mark. The tests of the method as it's run here weren't blind: the calculation, and our rules for which values count, were refined after results on those cases had been seen, though nothing was fitted to them. Formation energies were checked only for 8 interstitial 3d metals in Si, and were 0.43 eV (16%) from measured ones on average, and mostly too low.", "formation_energies": "They are VASP's, all lowered by 0.27 eV, which is our DFT code's difference from it on single points at a charge of +3, each with its own elements. That is because VASP's PAW files here are lighter."}, "values": {"host_band_gap_in_HSE06_eV": 2.54, "stable_charges": [3, 2, 1, 0], "further_charges_may_be_stable": true, "transition_levels": [{"charges": "+3/+2", "above_valence_band_eV": 1.54, "below_conduction_band_eV": 1.0}, {"charges": "+2/+1", "above_valence_band_eV": 2.2, "below_conduction_band_eV": 0.34}, {"charges": "+1/0", "above_valence_band_eV": null, "below_conduction_band_eV": null}], "formation_energy_with_fermi_level_at_valence_band_top_eV": {"+3": -2.9, "+2": -1.35, "+1": 0.84, "0": null}, "formation_energy_with_fermi_level_in_mid_gap_eV": 0.92, "growth_for_these_energies": {"favours_the_defect": "most", "chemical_potentials_from_elements_at_0_K_eV": {"Fe": 0.0}, "in_equilibrium_with": ["elemental Fe"]}, "unpaired_electrons": {"+3": 5, "+2": 4, "+1": 3}, "capture_of_a_carrier": {"charge_before": 2, "captures": "hole", "zero_phonon_line_eV": 1.54, "relaxation_energy_eV": 1.51, "mean_phonon_energy_meV": null, "huang_rhys_factor": null, "classical_barrier_to_nonradiative_capture_eV": null, "emission_peak_if_radiative_eV": null, "emission_width_at_300_K_eV": null}}, "bader_charges": {"method": "Bader's partition of r²SCAN's density in our DFT code, on VASP's structures and spins, in units of e. They are usually much smaller than formal charges.", "by_the_cell's_charge": {"+3": {"guest": 1.76, "nearest_neighbours": [{"element": "O", "count": 4, "mean_charge": -1.26, "in_the_perfect_crystal": -1.29}]}, "+2": {"guest": 1.28, "nearest_neighbours": [{"element": "O", "count": 5, "mean_charge": -1.28, "in_the_perfect_crystal": -1.29}]}, "+1": {"guest": 0.85, "nearest_neighbours": [{"element": "O", "count": 2, "mean_charge": -1.26, "in_the_perfect_crystal": -1.29}]}}}, "second_code": {"method": "Our DFT code repeated the stable states in r²SCAN as single points on VASP's structures and spins, with its own PAW files and its own energies of the elements. It then searched each for a lower electronic state, with the spin free and the atoms held. The structures, the band edges, any change in a larger supercell and any hydrogen-like estimate are taken from the first calculation, so those aren't checked.", "levels_above_valence_band": {"(+3/+2)": {"VASP_eV": 1.54, "dft_eV": 1.63, "difference_as_percent_of_the_gap": 3.3}, "(+2/+1)": {"VASP_eV": 2.2, "dft_eV": 2.21, "difference_as_percent_of_the_gap": 0.5}}, "formation_energy_from_the_elements_in_mid_gap": {"dft_eV": 0.92, "difference_as_percent": -22.9}, "search_by_charge": {"+3": "It found no state more than 0.05 eV lower.", "+2": "It found no state more than 0.05 eV lower.", "+1": "It found no state more than 0.05 eV lower."}}}, "HSE06": {"method": {"name": "HSE06 supercell at one k-point, with the atoms relaxed from where r²SCAN left them after a search in PBEsol, and also from where the other hybrid did, and from the structures that were supplied afterwards, and corrected for its size, with r²SCAN's changes of energy in a larger supercell of 140 atoms", "program": "Our DFT code, after the semilocal runs in VASP 6.6.1, with our own scripts for the search, the relaxations and the size correction", "known_error": "As it's run here, against 9 measured levels of interstitials (all in Si or Ge), this method was 0.13 eV off on average, or 12% of the gap (28% at worst), where guessing mid-gap is 26% off. Any that it didn't find in the gap (2) count as at its edge. That missed our pass mark, since it lacked over a fifth of the levels. It gave no value for 1 more. The tests of the method as it's run here weren't blind: the calculation, and our rules for which values count, were refined after results on those cases had been seen, though nothing was fitted to them."}, "values": {"host_band_gap_eV": 2.54, "stable_charges": null, "transition_levels": [{"charges": "+3/+2", "above_valence_band_eV": 1.37, "below_conduction_band_eV": 1.18}, {"charges": "+2/+1", "above_valence_band_eV": null, "below_conduction_band_eV": null}, {"charges": "+1/0", "above_valence_band_eV": null, "below_conduction_band_eV": null}], "capture_of_a_carrier": {"charge_before": 2, "captures": "hole", "zero_phonon_line_eV": 1.37, "relaxation_energy_eV": 1.81, "mean_phonon_energy_meV": null, "huang_rhys_factor": null, "classical_barrier_to_nonradiative_capture_eV": null, "emission_peak_if_radiative_eV": null, "emission_width_at_300_K_eV": null}}}, "DD-RSH-CAM": {"method": {"name": "DD-RSH-CAM supercell at one k-point, with the atoms relaxed from where r²SCAN left them after a search in PBEsol, and also from where the other hybrid did, and from the structures that were supplied afterwards, and corrected for its size, with r²SCAN's changes of energy in a larger supercell of 140 atoms", "program": "Our DFT code, after the semilocal runs in VASP 6.6.1, with our own scripts for the search, the relaxations and the size correction", "known_error": "As it's run here, against 9 measured levels of interstitials (all in Si or Ge), this method was 0.23 eV off on average, or 20% of the gap (54% at worst), and mostly too high, where guessing mid-gap is 26% off. Any that it didn't find in the gap (2) count as at its edge. That missed our pass mark, since it lacked over a fifth of the levels. It gave no value for 1 more. The tests of the method as it's run here weren't blind: the calculation, and our rules for which values count, were refined after results on those cases had been seen, though nothing was fitted to them."}, "values": {"host_band_gap_eV": 3.94, "stable_charges": null, "transition_levels": [{"charges": "+3/+2", "above_valence_band_eV": 2.81, "below_conduction_band_eV": 1.13}, {"charges": "+2/+1", "above_valence_band_eV": null, "below_conduction_band_eV": null}, {"charges": "+1/0", "above_valence_band_eV": null, "below_conduction_band_eV": null}], "capture_of_a_carrier": {"charge_before": 2, "captures": "hole", "zero_phonon_line_eV": 2.81, "relaxation_energy_eV": 2.15, "mean_phonon_energy_meV": null, "huang_rhys_factor": null, "classical_barrier_to_nonradiative_capture_eV": null, "emission_peak_if_radiative_eV": null, "emission_width_at_300_K_eV": null}}}}, "formation_energy_from_the_elements_in_mid_gap": {"about": "The guest comes from its element at 0 K, and any atom that it replaces returns to its own, so no compound limits their chemical potentials. The Fermi level is in the middle of HSE06's gap, and each method has its own lowest charge there. The elements have r²SCAN's structures and magnetic orders in each method, but for weak moments and moves worth under 0.05 eV, and any change that r²SCAN found in a larger supercell is added in each. Unless it's noted otherwise, the r²SCAN and rev-vdW-DF2 values are VASP's, shifted by our DFT code's difference from it on single points in r²SCAN. The HSE06 value comes from the same code and supercells as its levels, with no dispersion forces. The rev-vdW-DF2 value comes from single points in VASP on r²SCAN's structures and spins, at each charge within 0.5 eV of the lowest in r²SCAN. HSE06's and rev-vdW-DF2's formation energies haven't been checked against measurements. The shift of VASP's values is 0.27 eV downwards.", "r²SCAN": {"program": "VASP, shifted towards our DFT code", "charge": 3, "energy_eV": 0.92}, "HSE06": {"no_value": "It isn't settled in this method."}, "rev-vdW-DF2": {"program": "VASP, shifted towards our DFT code", "charge": 3, "energy_eV": 1.6}, "agreement": {"on_the_sign": "they agree", "spread_eV": 0.68, "spread_as_percent_of_the_mean_size": 54}}, "explaining_quantities": {"about": "These are for the first supercell, and the charges that came out stable, except those whose energy is only an estimate. Each functional relaxes from the last one's structure, and stops once it's predicted to gain under 8 meV more (16 in r²SCAN, after its first step), so distances may be a few hundredths of an Å off its own minimum, or still the last one's. One k-point can split bonds that should be equal, by as much as 6% for a soft centre in a narrow gap, and so a splitting of that size doesn't show a real distortion. A guest's move off its site may be false too. Orbitals are Kohn–Sham ones at the supercell's one k-point, which misses the band edges, and count from that functional's own valence-band top with no correction for the cell's charge, so they aren't transition levels. The nearest atoms needn't all be bonded.", "host_band_edges_on_r²SCAN's_structure_with_the_mean_potentials_aligned": {"r²SCAN": {"valence_band_top_eV": 0.0, "conduction_band_bottom_eV": 1.23}, "HSE06": {"valence_band_top_eV": -0.91, "conduction_band_bottom_eV": 1.63}}, "host_static_permittivity_in_r²SCAN_principal_values": [8.8, 8.8, 9.7], "r²SCAN": {"moments_and_shares": "within VASP's atomic spheres", "by_charge": {"+3": {"nearest_atoms_Å": {"O": [1.89, 1.89, 1.93, 1.93]}, "largest_move_of_a_host_atom_Å": 2.93, "the_cell's_moment_μB": 5, "moment_on_the_guest_μB": 4.02, "highest_filled_orbital": {"eV": -0.12, "percent_on_the_guest": 1}, "lowest_empty_orbital": {"eV": 1.65, "percent_on_the_guest": 83}}, "+2": {"nearest_atoms_Å": {"O": [1.86, 2.2, 2.21, 2.23, 2.23]}, "largest_move_of_a_host_atom_Å": 0.9, "the_cell's_moment_μB": 4, "moment_on_the_guest_μB": 3.49, "highest_filled_orbital": {"eV": 1.19, "percent_on_the_guest": 88}, "lowest_empty_orbital": {"eV": 1.94, "percent_on_the_guest": 2}}, "+1": {"nearest_atoms_Å": {"O": [1.81, 1.82], "Zn": [2.33, 2.46]}, "largest_move_of_a_host_atom_Å": 1.12, "the_cell's_moment_μB": 3, "moment_on_the_guest_μB": 2.98, "highest_filled_orbital": {"eV": 1.19, "percent_on_the_guest": 51}, "lowest_empty_orbital": {"eV": 2.1, "percent_on_the_guest": 5}}}}, "HSE06": {"moments_and_shares": "Hirshfeld's and Voronoi's, in our DFT code", "by_charge": {"+3": {"is_settled": false, "nearest_atoms_Å": {"O": [1.87, 1.87, 1.92, 1.92]}, "largest_move_of_a_host_atom_Å": 2.93, "the_cell's_moment_μB": 5, "moment_on_the_guest_μB": 4.16, "highest_filled_orbital": {"eV": -0.16, "percent_on_the_guest": 0}, "lowest_empty_orbital": {"eV": 3.2, "percent_on_the_guest": 7}}, "+2": {"is_settled": false, "nearest_atoms_Å": {"O": [1.87, 2.2, 2.2, 2.22, 2.23]}, "largest_move_of_a_host_atom_Å": 0.93, "the_cell's_moment_μB": 4, "moment_on_the_guest_μB": 3.53, "highest_filled_orbital": {"eV": 0.64, "percent_on_the_guest": 80}, "lowest_empty_orbital": {"eV": 3.22, "percent_on_the_guest": 2}}}}, "DD-RSH-CAM": {"moments_and_shares": "Hirshfeld's and Voronoi's, in our DFT code", "by_charge": {"+3": {"is_settled": false, "nearest_atoms_Å": {"O": [1.87, 1.88, 1.91, 1.91]}, "largest_move_of_a_host_atom_Å": 2.93, "the_cell's_moment_μB": 5, "moment_on_the_guest_μB": 4.38, "highest_filled_orbital": {"eV": -0.19, "percent_on_the_guest": 0}, "lowest_empty_orbital": {"eV": 4.62, "percent_on_the_guest": 1}}, "+2": {"is_settled": false, "nearest_atoms_Å": {"O": [1.9, 2.19, 2.19, 2.21, 2.21]}, "largest_move_of_a_host_atom_Å": 0.96, "the_cell's_moment_μB": 4, "moment_on_the_guest_μB": 3.67, "highest_filled_orbital": {"eV": 0.4, "percent_on_the_guest": 78}, "lowest_empty_orbital": {"eV": 4.61, "percent_on_the_guest": 2}}}}}, "structure": {"host": {"relaxed_in": "r²SCAN", "relaxed_by": "our DFT code", "cell": {"a": 3.235, "c": 5.212}, "sites": [["Zn", "2b", "1/3", "2/3", 0], ["O", "2b", "1/3", "2/3", 0.3796]], "starting_structure": "a measured one from the Crystallography Open Database"}, "defect_in_r²SCAN": {"supercell_vectors_Å": [[9.706, 0.0, 0.0], [4.853, 8.406, 0.0], [0.0, 0.0, 10.423]], "the_16_nearest_atoms_from_the_guest_by_charge_Å": {"+3": [["O", 0.0, -1.77, -0.64], ["O", 0.0, 0.01, 1.89], ["O", -1.48, 1.02, -0.69], ["O", 1.49, 1.03, -0.68], ["Zn", 0.0, 2.39, -1.75], ["O", 0.01, -0.02, -3.22], ["Zn", 0.0, -1.89, 2.62], ["Zn", -1.63, -2.78, -0.03], ["Zn", 1.63, -2.79, -0.02], ["Zn", -1.63, 0.92, 2.63], ["Zn", 1.63, 0.93, 2.63], ["Zn", 3.25, 0.05, -0.06], ["Zn", -3.25, 0.05, -0.06], ["Zn", 0.01, -1.93, -2.66], ["Zn", -1.7, 0.79, -2.76], ["Zn", 1.72, 0.8, -2.75]], "+2": [["O", 1.19, 0.69, 1.25], ["O", -0.34, -1.96, 0.94], ["O", -1.88, 0.69, 0.93], ["O", 1.11, -1.14, -1.55], ["O", -0.44, 1.54, -1.56], ["Zn", 1.37, 0.8, -1.85], ["Zn", -2.22, 0.7, -1.09], ["Zn", -0.5, -2.28, -1.08], ["Zn", -0.42, 1.8, 1.86], ["Zn", 1.35, -1.25, 1.87], ["O", -2.04, -1.19, -1.58], ["Zn", -2.05, -1.18, 1.68], ["Zn", -0.43, 3.47, -0.97], ["Zn", 2.79, -2.1, -0.97], ["O", 2.85, -2.09, 1.0], ["O", -0.39, 3.52, 1.0]], "+1": [["O", 0.01, -0.86, 1.59], ["O", 0.0, 1.0, -1.52], ["Zn", 0.02, -1.47, -1.81], ["Zn", 0.01, 1.2, 2.14], ["Zn", -1.68, 1.92, -0.8], ["Zn", 1.69, 1.91, -0.8], ["O", -1.59, 1.9, 1.2], ["O", 1.6, 1.91, 1.2], ["Zn", -1.66, -1.86, 1.86], ["Zn", 1.67, -1.87, 1.86], ["O", -1.79, -2.01, -1.66], ["O", 1.82, -2.02, -1.68], ["Zn", -3.2, -0.92, -0.84], ["Zn", 3.22, -0.93, -0.84], ["O", -3.21, -0.91, 1.14], ["O", 3.22, -0.91, 1.14]]}}}, "notes": {"on all the methods": ["Charges from +4 to 0 were calculated, in a supercell of 72 atoms whose images lie 9.7 Å apart. There, at one mean-value k-point, away from Γ, VASP relaxed 85 defect structures with PBEsol, and then, with r²SCAN, the best at each charge that the defect held. A relaxation stops, often at its first step in the second functional, once it is predicted to gain under 4 meV more in the first or 8 meV in the second (16 after its first step), and that gain is counted. One that runs out of steps may have up to 50 meV left. The size correction (after Kumagai and Oba) uses a static permittivity of 8.8 to 9.7 by axis. Of the structures in PBEsol, 36 began from random places, at charges of +3, +2 and +1, and one of these came to no usable end. Where PBEsol left other forms near the best there, the lowest few were relaxed in r²SCAN too. Last, seven in PBEsol began from the best structure of a nearby charge. That stage, with its finds carried to nearby charges, lowered the first supercell's own state by 0.06 eV at +4, 0.19 eV at +3, 0.17 eV at +2 and 0.07 eV at +1. After all that, one more structure was supplied, since other runs of ours suggested a lower state or a further stable charge. At +3 there was one that we had reached by relaxations, at this charge or others, from a structure that a separate search of ours by DFT had found for the same defect in another supercell. That one was relaxed in r²SCAN in the first supercell and, if it was sound there, in the larger one, which decides. That lowered r²SCAN's own state by 0.47 eV at +3. Each form that we had reached so was also tried in PBEsol at any nearby charge where it seemed promising, and only the best were supplied.", "But for what was supplied, only its likeliest places and some random ones were calculated, so a lower one may have been missed.", "A guest that takes a host atom's site, and leaves that atom between the others, can count as this defect too, but the search often misses such forms. The values aren't compared with those of the two as separate defects, which may cost less.", "At a charge of +3 it has in effect taken one Zn's site in the first supercell, so the atom without a site is the host's.", "Only the nearest neighbours are listed, so longer bonds may be left out.", "Every value leaves out spin–orbit coupling, which in r²SCAN narrows the host's gap by 0.02 eV (2%).", "The host was relaxed with its symmetry kept. On a coarser k-mesh that both codes took, VASP's gap with the supercell's PAW files differs from our DFT code's in HSE06 by −0.058 eV (−2.3%), and in DD-RSH-CAM by −0.083 eV (−2.1%). The conduction-band bottom is set by our DFT code's gap, so depths below it from VASP's cells would change by as much against VASP's own.", "DD-RSH-CAM's share of exact exchange comes from the electronic permittivity in r²SCAN, and wasn't made self-consistent. Fitted to the screening in the random-phase approximation on r²SCAN's bands, its inverse range is 1.40 Å⁻¹.", "The search can still miss a lower structure. In 91 settled defects of a random sample, twelve further random starting structures at each charge that they held lowered the least energy at some Fermi level by over 0.1 eV in 11, in r²SCAN's first supercell. The median of those falls was 0.4 eV (17% of the gap), and the largest 1.9 eV. Counting unstable charges too, 27 of 424 states fell by over 0.1 eV. This record's values include no such further random structures.", "At a charge of +4, +3, +2 and +1, the stage with random starts replaced the search's earlier state, for a gain of under 0.5 eV. That earlier state didn't go on to any larger supercell or hybrid, where it could be the lower. ", "To scale any error here, 0.1 eV is 3.9% of this crystal's gap in HSE06. The tests and other runs of ours that the methods' notes cite mostly used earlier builds of the programs."], "on r²SCAN": ["At a charge of +4, HSE06's search found another spin lower, by up to 0.62 eV. That may not have been run or counted in r²SCAN, so its energy there may be too high, and a level wrong or missing.", "Aligned by the mean electrostatic potential, HSE06's valence-band top lies 0.92 eV below r²SCAN's, and its conduction-band bottom 0.40 eV above r²SCAN's, whose gap is 1.23 eV with the supercell's settings. Unless it is said below, a deep level stays put while those edges move, so its depth changes by that edge's shift.", "With r²SCAN, VASP also relaxed the states that are stable or nearly so in a larger supercell, of 140 atoms whose images lie 12.4 Å apart, and corrected them likewise. That changed their energies by +0.04 eV at +3, −0.08 eV at +2 and −0.01 eV at +1. The results include those changes, while the structures and the relaxation that follows a capture are the first cell's. Any other charge takes the change of the nearest one that was repeated. Counting from the valence-band top, the first cell alone gave (+3/+2) at 1.66 eV; (+2/+1) at 2.13 eV; (+1/0) not settled. A still larger cell might move (+3/+2) by up to as much again, either way.", "The level (+1/0) isn't given: a further electron may well be held like the one before it, but this method can't show how deeply. It isn't known whether the defect can turn negative.", "At a charge of +2, with four unpaired electrons and 89% of the atoms' spin on one Fe, it has 5 O at 1.86 to 2.23 Å, and one Zn atom has moved 0.9 Å away from it. At a charge of +1, with three unpaired electrons and 91% of the atoms' spin on one Fe, it has 2 O at 1.81 Å, and one Zn atom has moved 1.1 Å away from it. At a charge of +3, with five unpaired electrons and 84% of the atoms' spin on one Fe, it has 4 O at 1.89 to 1.93 Å, and one Zn atom has moved 2.9 Å away from it.", "At a charge of +2 the defect can capture a hole from the valence-band top, which frees 1.54 eV. The atoms then rearrange, by 25.5 amu^½ Å in mass-weighted distance, and give 1.51 eV to phonons, so the emission peaks at 0.04 eV. Of that relaxation, 0.56 eV is the correction for the cell's size, mostly for the ions' polarisation beyond it. The motion and its forces are only those within the cell. An atom moves by 1.5 Å or more, even to the nearest copy of the final structure. Any error in HSE06's gap passes into these energies. So this capture's relaxation may include a step from one well to another, which one pair of parabolas doesn't describe, and no phonon energy, Huang–Rhys factor, barrier or width is given. With the atoms held, the captured hole's level lies near its band as the supercell's own run has that, which needn't be at the edge from which these energies count. So it may be mixed with that band's states, which would weaken the forces, and the phonons' energy, the Huang–Rhys factor and any emission's width aren't settled. This isn't the light of a transition within Fe's own d or f shells, which wasn't calculated. By these energies so much of what the capture frees goes to phonons that it would hardly give light, so its peak is only for information. In our tests of an earlier version of this method in GaN, emission peaks were 0.15 to 0.9 eV too low, or 4 to 26% of its gap. The guest has a host atom's site at a charge of +3 but not at +2, so the zero-phonon line and any relaxation energy include that rearrangement, which a capture may not bring about.", "Where Fe has a partly filled d or f shell, its levels are less sure, since r²SCAN misplaces such a shell.", "These further numbers aren't settled. By r²SCAN's own states, at +4, +3, +2, +1 and 0, (+1/0) lies 2.61 eV inside the conduction band. A level so far inside a band says little of the defect, since one of its two states is then far from the lowest at its charge.", "These numbers aren't settled, and are only for information. With the Fermi level at the valence-band top, the formation energy came out at 3.35 eV or less at a charge of 0. A bound isn't a run's energy, but that of the next charge with a weakly bound carrier added.", "No formation energy is given at a charge of +4, where the spin that lay lowest in PBEsol had some of its charge in a band, so that the one that was kept may be an excited state.", "With the Fermi level less than 0.97 eV above the valence-band top its energy is below zero, so it would form until it had pushed the Fermi level back.", "The size correction reaches 2.0 eV in the first supercell, so the energy at a charge of +3 is less sure. HSE06 often makes so wide a gap too narrow, by a few tenths of an eV or, in the widest, by over 2 eV, so levels may lie further from one edge or both than is given, and one just inside the true gap may be missed. The edges' error also passes into the formation energies of charged states, and of those with a shallow or localised carrier.", "The chemical potentials rest on energies at 0 K in r²SCAN, by our DFT code, of the elements, the host and any competing phases, each relaxed within its symmetry and searched for lower magnetic states in small cells. Those phases were picked from lists of known and predicted crystals by earlier calculations and learned potentials' estimates, so one may have been missed. Unmeasured cells that seem to be only the host with a little of the guest weren't counted."], "on HSE06": ["Our DFT code then relaxed the perfect cell and ten of the defect's structures in HSE06, on the same lattice. The perfect cell's atoms moved by up to 0.01 Å, which gained 0.00 eV, and the defect's structures were given the same moves beforehand. The valence-band top and the gap of 2.54 eV are HSE06's by our DFT code for the crystal's own cell, whose atoms were relaxed likewise, but on a k-mesh and with its symmetry kept. That hardly changed the gap.", "At each structure's end our DFT code searched for a lower electronic state, with the net spin free. The atoms were held in that search, so it can miss a state that is lower only once they have moved. At a charge of +4 the state that counts is that search's, with four unpaired electrons, and lies 0.62 eV below the state with two unpaired electrons from which the search began, which is part of its gain on relaxing. At a charge of 0 it found a state 2.17 eV lower, with a net moment of 4.0 μB, which isn't counted, since a carrier is in a band or a wide orbital there, which gains too much by exchange with itself in so small a cell.", "At a charge of +4 the defect was also relaxed from the structure and spin that it has in DD-RSH-CAM, which gave no clearly lower state that it holds tightly. At a charge of +1 the defect was also relaxed from the structure and spin that it has in DD-RSH-CAM, which gave no clearly lower state that it holds tightly. Last, this hybrid relaxed the defect straight from each supplied structure. At +3 that gave the state that counts, whose gain on relaxing is from there.", "With r²SCAN, VASP also relaxed the states that are stable or nearly so in a larger supercell, of 140 atoms whose images lie 12.4 Å apart, and corrected them likewise. That changed their energies by +0.04 eV at +3, −0.08 eV at +2 and −0.01 eV at +1. HSE06 wasn't run in that cell, and its energies at those charges are given the same changes. A still larger cell might move a level by up to as much again, either way. Any other charge takes the change of the nearest one that was repeated.", "As the Fermi level rises through the gap, the defect's charge seems to go from +3 to +2, then +1, then 0. (+3/+2) lies 1.37 eV above the valence-band top and 1.18 eV below the conduction-band bottom. (+2/+1) isn't settled: at a charge of +1, a further electron may well be held like the one before it, but this method can't show by how much. (+1/0) isn't settled: at a charge of +1, a further electron may well be held like the one before it, but this method can't show by how much. It isn't known whether the defect can turn negative.", "Counting from the valence-band top, the study from r²SCAN's energies, in the same gap, has (+3/+2) at 1.54 eV; (+2/+1) at 2.20 eV; (+1/0) not settled.", "At a charge of +2, with four unpaired electrons and 88% of the atoms' spin on one Fe, it has 5 O at 1.87 to 2.23 Å, and one Zn atom has moved 0.9 Å away from it. At a charge of +3, with five unpaired electrons and 83% of the atoms' spin on one Fe, it has 4 O at 1.87 to 1.92 Å, and one Zn atom has moved 2.9 Å away from it.", "The defect's own relaxation in HSE06 gained 0.70 eV at +4, 0.02 eV at +3, 0.02 eV at +2, 0.02 eV at +1 and 0.26 eV at 0.", "At a charge of +2 the defect can capture a hole from the valence-band top, which frees 1.37 eV. The atoms then rearrange, by 25.5 amu^½ Å in mass-weighted distance, and give 1.81 eV to phonons, which is more than that, so it gives off no light. Of that relaxation, 0.63 eV is the correction for the cell's size, mostly for the ions' polarisation beyond it. The motion and its forces are only those within the cell. An atom moves by 1.5 Å or more, even to the nearest copy of the final structure. Any error in HSE06's gap passes into these energies. So this capture's relaxation may include a step from one well to another, which one pair of parabolas doesn't describe, and no phonon energy, Huang–Rhys factor, barrier or width is given. This isn't the light of a transition within Fe's own d or f shells, which wasn't calculated. This hybrid's light, as it's calculated here, wasn't checked against measurement. The guest has a host atom's site at a charge of +3 but not at +2, so the zero-phonon line and any relaxation energy include that rearrangement, which a capture may not bring about.", "Where Fe has a partly filled d or f shell, its levels are less sure, since its starting structures and spins come mostly from semilocal functionals, and a hybrid too can misplace such a shell.", "These further numbers aren't settled. Another state at a charge of 0 isn't counted, since some of the charge is in a band. If it is counted, then by HSE06's own states, at +4, +3, +2, +1 and 0, (+2/+1) lies 0.04 eV inside the conduction band, and (+1/0) lies 0.61 eV inside the conduction band. The energy of so spread an electron depends on the cell. At its one k-point, the perfect crystal's lowest empty level lies 0.87 eV above the conduction-band bottom, and the electron gains up to 0.15 eV by exchange with itself.", "HSE06 often makes so wide a gap too narrow, by a few tenths of an eV or, in the widest, by over 2 eV, so levels may lie further from one edge or both than is given, and one just inside the true gap may be missed."], "on DD-RSH-CAM": ["Our DFT code then relaxed the perfect cell and nine of the defect's structures in DD-RSH-CAM, on the same lattice. The perfect cell's atoms moved by up to 0.01 Å, which gained 0.01 eV, and the defect's structures were given the same moves beforehand. The valence-band top and the gap of 3.94 eV are DD-RSH-CAM's by our DFT code for the crystal's own cell, whose atoms were relaxed likewise, but on a k-mesh and with its symmetry kept. That hardly changed the gap. DD-RSH-CAM's share of exact exchange falls from 100% at short range to 23% at long range, which is the inverse of the crystal's electronic permittivity, and is half way between at 0.3 Å.", "At each structure's end our DFT code searched for a lower electronic state, with the net spin free. The atoms were held in that search, so it can miss a state that is lower only once they have moved. For the states that count it found none more than 0.03 eV lower.", "At a charge of +1 the defect was also relaxed from the structure and spin that it has in HSE06, which gave no clearly lower state that it holds tightly. Last, this hybrid relaxed the defect straight from each supplied structure. At +3 that gave the state that counts, whose gain on relaxing is from there.", "With r²SCAN, VASP also relaxed the states that are stable or nearly so in a larger supercell, of 140 atoms whose images lie 12.4 Å apart, and corrected them likewise. That changed their energies by +0.04 eV at +3, −0.08 eV at +2 and −0.01 eV at +1. DD-RSH-CAM wasn't run in that cell, and its energies at those charges are given the same changes. A still larger cell might move a level by up to as much again, either way. Any other charge takes the change of the nearest one that was repeated.", "As the Fermi level rises through the gap, the defect's charge seems to go from +3 to +2, then +1, then 0. (+3/+2) lies 2.81 eV above the valence-band top and 1.13 eV below the conduction-band bottom. (+2/+1) isn't settled: at a charge of +1, a further electron may well be held like the one before it, but this method can't show by how much. (+1/0) isn't settled: at a charge of +1, a further electron may well be held like the one before it, but this method can't show by how much. It isn't known whether the defect can turn negative.", "Counting from the valence-band top, the study from r²SCAN's energies, in HSE06's gap of 2.5 eV, has (+3/+2) at 1.54 eV; (+2/+1) at 2.20 eV; (+1/0) not settled. That puts (+3/+2) 1.00 eV and (+2/+1) 0.34 eV below HSE06's conduction-band bottom.", "At a charge of +2, with four unpaired electrons and 92% of the atoms' spin on one Fe, it has 5 O at 1.90 to 2.21 Å, and one Zn atom has moved 1.0 Å away from it. At a charge of +3, with five unpaired electrons and 87% of the atoms' spin on one Fe, it has 4 O at 1.87 to 1.91 Å, and one Zn atom has moved 2.9 Å away from it.", "In DD-RSH-CAM some of the charge is in a band at a charge of 0, so that state is left out.", "The defect's own relaxation in DD-RSH-CAM gained 0.56 eV at +4, 0.06 eV at +3, 0.06 eV at +2 and 0.14 eV at +1.", "At a charge of +2 the defect can capture a hole from the valence-band top, which frees 2.81 eV. The atoms then rearrange, by 25.6 amu^½ Å in mass-weighted distance, and give 2.15 eV to phonons, so the emission peaks at 0.66 eV. Of that relaxation, 0.66 eV is the correction for the cell's size, mostly for the ions' polarisation beyond it. The motion and its forces are only those within the cell. An atom moves by 1.5 Å or more, even to the nearest copy of the final structure. Any error in DD-RSH-CAM's gap passes into these energies. So this capture's relaxation may include a step from one well to another, which one pair of parabolas doesn't describe, and no phonon energy, Huang–Rhys factor, barrier or width is given. This isn't the light of a transition within Fe's own d or f shells, which wasn't calculated. By these energies so much of what the capture frees goes to phonons that it would hardly give light, so its peak is only for information. This hybrid's light, as it's calculated here, wasn't checked against measurement. The guest has a host atom's site at a charge of +3 but not at +2, so the zero-phonon line and any relaxation energy include that rearrangement, which a capture may not bring about.", "Where Fe has a partly filled d or f shell, its levels are less sure, since its starting structures and spins come mostly from semilocal functionals, and a hybrid too can misplace such a shell.", "These further numbers aren't settled. A state at a charge of 0 isn't counted, since some of the charge is in a band. If it is counted, then by DD-RSH-CAM's own states, at +4, +3, +2, +1 and 0, the metastable (+1/0) lies 0.16 eV below the conduction-band bottom, and (+2/+1) lies 0.24 eV inside the conduction band. The energy of so spread an electron depends on the cell. At its one k-point, the perfect crystal's lowest empty level lies 0.88 eV above the conduction-band bottom, and the electron gains up to 0.43 eV by exchange with itself.", "In our tests on oxides of Zn, Cd or main-group metals, DD-RSH-CAM's gap was usually wider than the measured one, in nine of them by 0.7 eV on average. So this gap may be too wide, and levels may lie nearer one edge or both than is given."]}, "run_times": ["HSE06 single point, with a search for lower states, in our DFT code (72 atoms): 217 s on 8 vCPUs (AMD EPYC).", "HSE06 relaxation, with a search for lower states, in our DFT code (72 atoms): 137 s on 8 vCPUs (AMD EPYC).", "HSE06 band edges of the host in our DFT code (4 atoms): 7 s on 16 vCPUs (AMD EPYC).", "HSE06 relaxation of the host's own cell in our DFT code (4 atoms): 24 s on 8 vCPUs (Intel Xeon).", "HSE06 band edges of the host in our DFT code (4 atoms): 31 s on 8 vCPUs (Intel Xeon).", "HSE06 relaxation, with a search for lower states, in our DFT code, 9 runs (73 atoms): 21 to 40 s each on one H200.", "DD-RSH-CAM single point, with a search for lower states, in our DFT code (72 atoms): 311 s on 8 vCPUs (AMD EPYC).", "DD-RSH-CAM relaxation, with a search for lower states, in our DFT code (72 atoms): 222 s on 8 vCPUs (AMD EPYC).", "DD-RSH-CAM band edges of the host in our DFT code (4 atoms): 9 s on 16 vCPUs (AMD EPYC).", "DD-RSH-CAM relaxation of the host's own cell in our DFT code (4 atoms): 46 s on 8 vCPUs (Intel Xeon).", "DD-RSH-CAM band edges of the host in our DFT code (4 atoms): 44 s on 8 vCPUs (Intel Xeon).", "DD-RSH-CAM relaxation, with a search for lower states, in our DFT code, 9 runs (72 to 73 atoms): 17 to 102 s each on one H200.", "HSE06 relaxation, with a search for lower states, in our DFT code, 2 runs (73 atoms): 30 to 40 s each on one H100.", "HSE06 single point, with a search for lower states, in our DFT code (73 atoms): 22 s on one H100.", "DD-RSH-CAM relaxation, with a search for lower states, in our DFT code, 2 runs (73 atoms): 29 to 32 s each on one H100.", "DD-RSH-CAM single point, with a search for lower states, in our DFT code (73 atoms): 24 s on one H100.", "HSE06 single point of a reference in our DFT code (1 atoms): 72 s on 8 vCPUs (AMD EPYC).", "r²SCAN single point, with a search for lower states, in our DFT code, 4 runs (72 to 73 atoms): 30 to 140 s each on 8 vCPUs (AMD EPYC, AMD EPYC 9755).", "r²SCAN single point of a reference in our DFT code (1 atoms): 8 s on 8 vCPUs (AMD EPYC)."]}